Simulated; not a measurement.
{"formula": "Y5NS4", "space_group": "I4/mmm", "property": "optical response and colour of a metal", "method": {"name": "r²SCAN", "program": "dft", "known_error": "In our tests on 21 metals, its reflectance near 633 nm missed the measured one by 4 percentage points in the median, but by 19 to 28 in copper, TiN and AuAl₂, and in an earlier test by 38 in VN."}, "notes": ["The spectrum is that of independent particles, without local fields or spin–orbit coupling. The free electrons' damping isn't calculated, but taken as 0.1 eV. The transitions between bands are smeared by 0.1 eV, and their lifetimes, which would smooth peaks and dips, are left out.", "A reflectance is a flat surface's at normal incidence, and the colour is that of its mirror reflection in daylight. They and ε are means over polarisations. The film is free-standing and has that mean ε, and the sunlight is AM1.5G. The sphere is far smaller than the wavelength, and a value for a range is a mean over photon energy. The dip is the lowest clear local minimum from 390 to 750 nm, and its place is only rough.", "The lowest plasmon is taken as the first energy at which ε₁ rises through zero with an ε₂ under 2, or under 5 if that zero is sharp. The strongest peak of energy loss can lie far higher."], "structure": {"cell": {"a": 3.831, "c": 27.206}, "sites": [["Y", "2a", 0, 0, 0], ["Y", "4e", 0, 0, 0.2023], ["Y", "4e", 0, 0, 0.4146], ["N", "2b", 0, 0, 0.5], ["S", "4e", 0, 0, 0.0992], ["S", "4e", 0, 0, 0.3048]], "relaxed_in": "r²SCAN", "starting_structure": "a calculated one from the Alexandria database"}, "values": {"unscreened_plasma_energy_of_free_electrons_eV": 5.08, "least_unscreened_plasma_energy_over_polarisations_eV": 3.8, "polarisation_of_plasmon_and_onset": "across c", "lowest_plasmon_eV": 2.68, "interband_onset_eV": null, "width_of_clear_window_above_plasmon_eV": 0.2, "reflectance_percent": {"450 nm": 11, "550 nm": 64, "633 nm": 74, "650 nm": 75}, "permittivity_at_633_nm": {"ε1": -5.3, "ε2": 3.4}, "dip_in_reflectance": {"wavelength_nm": 410, "reflectance_percent": 7}, "interband_ε2": {"0.5 eV": 27, "0.75 eV": 14, "1 eV": 5.5, "1.25 eV": 8.1, "1.5 eV": 9.1, "2 eV": 3.0, "3 eV": 1.4, "5 eV": 4.7}, "plasmonic_quality_−ε1/ε2_at_633_nm": 1.6, "colour_CIELAB": {"L*": 83, "a*": -8, "b*": 57, "C*": 58}, "sunlight_absorbed_by_an_opaque_piece_percent": 35, "daylight_through_a_10_nm_film_percent": 73, "width_of_hyperbolic_range_eV": 0.0, "absorption_of_a_small_sphere_in_water_um2_per_um3": {"400 to 700 nm": 49, "700 to 1350 nm": 5.3}, "mean_interband_ε2_from_800_to_2500_nm": 11}, "ground_state": {"method": "r²SCAN", "program": "dft", "energy_above_hull_meV_per_atom": 68, "magnetic_order": "none"}, "notes_on_the_results": {"notes": ["The free electrons' plasma energy is 5.08 eV (5.6 across c and 3.8 along c). The plasmon is given for light polarised across c, where the crystal conducts best. With the transitions between bands, the lowest plasmon lies at 2.68 eV, where that polarisation's ε₁ rises through zero and ε₂, with the free electrons' part, is 0.92. By axis, the lowest plasmons are: 2.68 eV across c and 1.00 eV along c.", "Up to 8 eV, the mean ε₂ of the transitions between bands has a local peak of 10 at 1.4 eV. For light polarised across c, the ε₂ of the transitions between bands is already over 1 at 0.3 eV, the lowest energy that is looked at, so no onset is given. But it falls under 1 higher up. Counting only energies below 5 eV, it stays there longest from 2.23 eV, and that stretch ends at 2.88 eV. It stays under 1 from the plasmon up to 2.88 eV, which is a clear window of 0.20 eV.", "At 633 nm, by axis, ε is −5.9 + 1.5i across c and −4.2 + 7.2i along c. Depending on the polarisation, it reflects 84% across c and 53% along c, a contrast of 31 points.", "Between 0.5 and 5 eV, a small sphere of it in water absorbs with its most prominent peak at 2.21 eV, where its cross-section for each volume is 132 μm² per μm³ and ε is −3.3 + 1.3i. The sphere's plasmon needs ε₁ near −3.5 and a small ε₂.", "From 1.01 eV to 1.42 eV, ε₁ is negative for one polarisation and positive for another, and that is the widest of several such stretches. But to count as hyperbolic it has to be larger in size than ε₂ in both, and no such range is 0.05 eV wide. Within that stretch it comes nearest at 1.08 eV, where ε is −33 + 7.8i across c and 6.3 + 6.6i along c."]}, "run_times": {"this_property": ["r²SCAN single point with independent-particle optics (10 atoms, 288 k-points, 127 bands, k·p interpolation between the k-points): 71 s on 4 vCPUs (AMD EPYC)."]}}